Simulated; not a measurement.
{"formula": "MgNi2P", "space_group": "Cmcm", "property": "Bader charges", "method": {"name": "r²SCAN, with Bader's analysis of the density", "program": "our DFT code", "known_error": "In our tests on over 100 crystals, our DFT code's and VASP's mean charges of an element differed by 0.01 e in the median, and by about 0.3 e at most, in perchlorates, where our DFT code's match a calculation with all the electrons."}, "notes": ["A Bader charge is not an oxidation state: in a salt it's usually smaller, and in an alloy it also counts how the atoms share the space.", "Our own script averages the atoms' charges, and gives any maximum of the density on a bond between two like atoms of a non-metal or metalloid to those atoms.", "Electrons between the atoms, as in an electride, count as an atom's unless the density has a maximum there."], "caution": "The crystal's structure or ground state is in some doubt; see the notes after the results.", "structure": {"cell": {"a": 3.443, "b": 9.284, "c": 6.407}, "sites": [["Mg", "4c", 0, 0.0439, 0.25], ["Ni", "8f", 0, 0.3461, 0.0556], ["P", "4c", 0, 0.7648, 0.25]], "relaxed_in": "r²SCAN", "starting_structure": "a calculated one from the Alexandria database"}, "values": {"mean_charges_e": {"Mg": 1.63, "Ni": -0.37, "P": -0.88}, "mean_basin_volumes_Å3": {"Mg": 5.6, "Ni": 14.7, "P": 16.2}}, "ground_state": {"method": "r²SCAN", "program": "our DFT code", "energy_above_hull_meV_per_atom": 37, "magnetic_order": "none"}, "notes_on_the_results": {"notes": ["The remaining notes are on the crystal's structure and ground state.", "The crystal lies 37 meV per atom above another structure of this formula, one from the Materials Project in space group Pnma."]}, "run_times": {"this_property": ["Our DFT code, r²SCAN single point with Bader charges (8 atoms, 864 k-points): 50 s on 4 vCPUs (Intel Xeon)."]}}